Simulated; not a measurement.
{"series": "Ions by the loss of vinyl from SnHₙ(vinyl), in the gas", "what_changes": "the number of H ligands, n", "about": "These values are gathered from the members' own records, and the series may have further members that aren't given here. A pair of members is compared in the methods that have both. The methods disagree on it if two put it in opposite orders, each by more than any stated margin, and it's otherwise too close to tell if one is within that margin. Signs are counted likewise. A percentage is null where the mean size is within the margin. Agreement between methods doesn't show that they're right.", "quantities": [{"quantity": "the threshold at 0 K of dissociative attachment, with the electron on what is lost, in eV", "methods_and_checks": ["A threshold is the least energy that an electron has to bring for the parts at rest, with no barrier or resonance calculated, and a negative one means that the step gives out energy. Single points in PySCF, in a triple-zeta basis with diffuse functions (quadruple zeta for CCSD(T)), on ωB97X-D3(BJ) structures, with a shared spin–orbit shift and, unless the value is vertical, zero-point energy. A member may never have been made. Each ion has the lowest form that any start reached. Other isomers weren't searched for, and may lie lower. Thresholds of attachment aren't checked against measurements."], "members": [{"member": "e⁻ + Sn(vinyl) → Sn + C2H3⁻", "note": "One determinant may give only part of the spin–orbit lowering of the free Sn, so thresholds that produce it may be too high.", "ωB97M-V": 1.95, "PBE0-D3(BJ)": 2.09, "r²SCAN-D4": 2.04, "B2GP-PLYP-D3(BJ)": 2.09, "CCSD(T)": 1.96}, {"member": "e⁻ + SnH(vinyl) → SnH + C2H3⁻", "ωB97M-V": 2.02, "PBE0-D3(BJ)": 2.14, "r²SCAN-D4": 2.06, "B2GP-PLYP-D3(BJ)": 2.17, "CCSD(T)": 2.07}, {"member": "e⁻ + SnH2(vinyl) → SnH2 + C2H3⁻", "ωB97M-V": 1.37, "PBE0-D3(BJ)": 1.57, "r²SCAN-D4": 1.58, "B2GP-PLYP-D3(BJ)": 1.48, "CCSD(T)": 1.39}, {"member": "e⁻ + SnH3(vinyl) → SnH3 + C2H3⁻", "ωB97M-V": 2.52, "PBE0-D3(BJ)": 2.6, "r²SCAN-D4": 2.48, "B2GP-PLYP-D3(BJ)": 2.65, "CCSD(T)": 2.58}], "agreement": {"margin": 0.05, "all methods": {"on_each_member's_sign": {"agree": 4, "disagree": 0}, "on_each_pair's_order": {"agree": 5, "disagree": 0, "too_close_to_tell": 1}}, "PBE0-D3(BJ) against ωB97M-V": {"on_each_member's_sign": {"agree": 4, "disagree": 0}, "on_each_pair's_order": {"agree": 5, "disagree": 0, "too_close_to_tell": 1}, "mean_difference": 0.135, "mean_absolute_difference_as_percent_of_the_mean_size": 6.9, "mean_absolute_difference_in_changes_between_members_as_percent_of_their_mean_size": 10.8}, "r²SCAN-D4 against ωB97M-V": {"on_each_member's_sign": {"agree": 4, "disagree": 0}, "on_each_pair's_order": {"agree": 5, "disagree": 0, "too_close_to_tell": 1}, "mean_difference": 0.075, "mean_absolute_difference_as_percent_of_the_mean_size": 4.8, "mean_absolute_difference_in_changes_between_members_as_percent_of_their_mean_size": 22.7}, "B2GP-PLYP-D3(BJ) against ωB97M-V": {"on_each_member's_sign": {"agree": 4, "disagree": 0}, "on_each_pair's_order": {"agree": 6, "disagree": 0}, "mean_difference": 0.132, "mean_absolute_difference_as_percent_of_the_mean_size": 6.7, "mean_absolute_difference_in_changes_between_members_as_percent_of_their_mean_size": 3.7}, "CCSD(T) against ωB97M-V": {"on_each_member's_sign": {"agree": 4, "disagree": 0}, "on_each_pair's_order": {"agree": 6, "disagree": 0}, "mean_difference": 0.035, "mean_absolute_difference_as_percent_of_the_mean_size": 1.8, "mean_absolute_difference_in_changes_between_members_as_percent_of_their_mean_size": 5.1}}}, {"quantity": "the threshold at 0 K of dissociative ionisation, in eV", "methods_and_checks": ["A threshold is the least energy that an electron has to bring for the parts at rest, with no barrier or resonance calculated, and a negative one means that the step gives out energy. Single points in PySCF, in a triple-zeta basis with diffuse functions (quadruple zeta for CCSD(T)), on ωB97X-D3(BJ) structures, with a shared spin–orbit shift and, unless the value is vertical, zero-point energy. A member may never have been made. Each ion has the lowest form that any start reached. Other isomers weren't searched for, and may lie lower. The check that follows covers only the members that are marked as within it. On 16 measured thresholds of dissociative ionisation (of halomethanes, three hydrides and three carbonyls), ωB97M-V is off by a mean of 0.25 eV (2.1%), which passes the limit of 3% that was set beforehand, as do its trends."], "members": [{"member": "e⁻ + Sn(vinyl) → Sn⁺ + C2H3 + 2 e⁻", "ωB97M-V": 9.69, "PBE0-D3(BJ)": 9.76, "r²SCAN-D4": 9.76, "B2GP-PLYP-D3(BJ)": 9.75, "CCSD(T)": 9.76}, {"member": "e⁻ + SnH(vinyl) → SnH⁺ + C2H3 + 2 e⁻", "ωB97M-V": 9.99, "PBE0-D3(BJ)": 10.02, "r²SCAN-D4": 9.99, "B2GP-PLYP-D3(BJ)": 10.03, "CCSD(T)": 10.04}, {"member": "e⁻ + SnH2(vinyl) → SnH2⁺ (as loosely held pieces) + C2H3 + 2 e⁻", "note": "SnH2⁺ has 2 stretched or broken Sn–H bonds (2.47 Å) and 1 new H–H contact at a bonding distance (0.76 Å). Without the long bonds, its pieces are Sn (Hirshfeld charge +0.86) and H2 (Hirshfeld charge +0.14). So this value isn't comparable with an intact ion's.", "ωB97M-V": 9.78, "PBE0-D3(BJ)": 9.84, "r²SCAN-D4": 9.86, "B2GP-PLYP-D3(BJ)": 9.7, "CCSD(T)": 9.8}, {"member": "e⁻ + SnH3(vinyl) → SnH3⁺ + C2H3 + 2 e⁻", "ωB97M-V": 10.78, "PBE0-D3(BJ)": 10.75, "r²SCAN-D4": 10.68, "B2GP-PLYP-D3(BJ)": 10.81, "CCSD(T)": 10.86}], "agreement": {"margin": 0.05, "all methods": {"on_each_member's_sign": {"agree": 4, "disagree": 0}, "on_each_pair's_order": {"agree": 5, "disagree": 0, "too_close_to_tell": 1}}, "PBE0-D3(BJ) against ωB97M-V": {"on_each_member's_sign": {"agree": 4, "disagree": 0}, "on_each_pair's_order": {"agree": 6, "disagree": 0}, "mean_difference": 0.0325, "mean_absolute_difference_as_percent_of_the_mean_size": 0.5, "mean_absolute_difference_in_changes_between_members_as_percent_of_their_mean_size": 9.5}, "r²SCAN-D4 against ωB97M-V": {"on_each_member's_sign": {"agree": 4, "disagree": 0}, "on_each_pair's_order": {"agree": 6, "disagree": 0}, "mean_difference": 0.0125, "mean_absolute_difference_as_percent_of_the_mean_size": 0.6, "mean_absolute_difference_in_changes_between_members_as_percent_of_their_mean_size": 17.5}, "B2GP-PLYP-D3(BJ) against ωB97M-V": {"on_each_member's_sign": {"agree": 4, "disagree": 0}, "on_each_pair's_order": {"agree": 5, "disagree": 0, "too_close_to_tell": 1}, "mean_difference": 0.0125, "mean_absolute_difference_as_percent_of_the_mean_size": 0.5, "mean_absolute_difference_in_changes_between_members_as_percent_of_their_mean_size": 12.4}, "CCSD(T) against ωB97M-V": {"on_each_member's_sign": {"agree": 4, "disagree": 0}, "on_each_pair's_order": {"agree": 5, "disagree": 0, "too_close_to_tell": 1}, "mean_difference": 0.055, "mean_absolute_difference_as_percent_of_the_mean_size": 0.5, "mean_absolute_difference_in_changes_between_members_as_percent_of_their_mean_size": 5.7}}}, {"quantity": "the threshold at 0 K of dissociative attachment, with the electron on what remains, in eV", "methods_and_checks": ["A threshold is the least energy that an electron has to bring for the parts at rest, with no barrier or resonance calculated, and a negative one means that the step gives out energy. Single points in PySCF, in a triple-zeta basis with diffuse functions (quadruple zeta for CCSD(T)), on ωB97X-D3(BJ) structures, with a shared spin–orbit shift and, unless the value is vertical, zero-point energy. A member may never have been made. Each ion has the lowest form that any start reached. Other isomers weren't searched for, and may lie lower. Thresholds of attachment aren't checked against measurements."], "members": [{"member": "e⁻ + Sn(vinyl) → Sn⁻ + C2H3", "ωB97M-V": 1.54, "PBE0-D3(BJ)": 1.36, "r²SCAN-D4": 1.14, "B2GP-PLYP-D3(BJ)": 1.57, "CCSD(T)": 1.39}, {"member": "e⁻ + SnH(vinyl) → SnH⁻ + C2H3", "ωB97M-V": 1.64, "PBE0-D3(BJ)": 1.45, "r²SCAN-D4": 1.21, "B2GP-PLYP-D3(BJ)": 1.69, "CCSD(T)": 1.56}, {"member": "e⁻ + SnH2(vinyl) → SnH2⁻ + C2H3", "ωB97M-V": 0.93, "PBE0-D3(BJ)": 0.86, "r²SCAN-D4": 0.7, "B2GP-PLYP-D3(BJ)": 0.96, "CCSD(T)": 0.88}, {"member": "e⁻ + SnH3(vinyl) → SnH3⁻ + C2H3", "ωB97M-V": 1.36, "PBE0-D3(BJ)": 1.29, "r²SCAN-D4": 1.09, "B2GP-PLYP-D3(BJ)": 1.43, "CCSD(T)": 1.35}], "agreement": {"margin": 0.05, "all methods": {"on_each_member's_sign": {"agree": 4, "disagree": 0}, "on_each_pair's_order": {"agree": 5, "disagree": 0, "too_close_to_tell": 1}}, "PBE0-D3(BJ) against ωB97M-V": {"on_each_member's_sign": {"agree": 4, "disagree": 0}, "on_each_pair's_order": {"agree": 6, "disagree": 0}, "mean_difference": -0.128, "mean_absolute_difference_as_percent_of_the_mean_size": 9.3, "mean_absolute_difference_in_changes_between_members_as_percent_of_their_mean_size": 20.3}, "r²SCAN-D4 against ωB97M-V": {"on_each_member's_sign": {"agree": 4, "disagree": 0}, "on_each_pair's_order": {"agree": 5, "disagree": 0, "too_close_to_tell": 1}, "mean_difference": -0.333, "mean_absolute_difference_as_percent_of_the_mean_size": 24.3, "mean_absolute_difference_in_changes_between_members_as_percent_of_their_mean_size": 31.6}, "B2GP-PLYP-D3(BJ) against ωB97M-V": {"on_each_member's_sign": {"agree": 4, "disagree": 0}, "on_each_pair's_order": {"agree": 6, "disagree": 0}, "mean_difference": 0.045, "mean_absolute_difference_as_percent_of_the_mean_size": 3.3, "mean_absolute_difference_in_changes_between_members_as_percent_of_their_mean_size": 6.1}, "CCSD(T) against ωB97M-V": {"on_each_member's_sign": {"agree": 4, "disagree": 0}, "on_each_pair's_order": {"agree": 5, "disagree": 0, "too_close_to_tell": 1}, "mean_difference": -0.0725, "mean_absolute_difference_as_percent_of_the_mean_size": 5.3, "mean_absolute_difference_in_changes_between_members_as_percent_of_their_mean_size": 19.5}}}]}